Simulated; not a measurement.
{"formula": "TaRh2", "space_group": "I4_1/amd", "property": "Bader charges", "method": {"name": "r²SCAN, with Bader's analysis of the density", "program": "our DFT code", "known_error": "In our tests on over 100 crystals, our DFT code's and VASP's mean charges of an element differed by 0.01 e in the median, and by about 0.3 e at most, in perchlorates, where our DFT code's match a calculation with all the electrons."}, "notes": ["Sites are numbered by element in the order of the structure's list, and are given only where an element's atoms differ by 0.05 e or more.", "A Bader charge is not an oxidation state: in a salt it's usually smaller, and in an alloy it also counts how the atoms share the space.", "Our own script averages the atoms' charges, and gives any maximum of the density on a bond between two like atoms of a non-metal or metalloid to those atoms.", "Electrons between the atoms, as in an electride, count as an atom's unless the density has a maximum there.", "The values leave out spin–orbit coupling."], "structure": {"origin_choice": 2, "cell": {"a": 3.854, "c": 24.055}, "sites": [["Ta", "8e", 0, 0.25, 0.298], ["Rh", "8e", 0, 0.25, 0.1256], ["Rh", "8e", 0, 0.25, 0.7918]], "relaxed_in": "r²SCAN", "starting_structure": "a calculated one from the Alexandria database"}, "values": {"mean_charges_e": {"Ta": 1.44, "Rh": -0.72}, "charges_of_unlike_sites_e": {"Rh1": -0.6, "Rh2": -0.85}, "mean_basin_volumes_Å3": {"Ta": 12.8, "Rh": 15.9}}, "ground_state": {"method": "r²SCAN", "program": "our DFT code", "energy_above_hull_meV_per_atom": 0, "magnetic_order": "none"}, "run_times": {"this_property": ["Our DFT code, r²SCAN single point with Bader charges (12 atoms, 484 k-points): 27 s on 4 vCPUs (AMD EPYC)."]}}